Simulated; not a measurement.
{"formula": "MgZnS2", "space_group": "Cm", "property": "electric field gradients and quadrupole couplings", "method": {"name": "r²SCAN", "program": "dft", "known_error": "In our tests on 74 crystals, 83 quadrupole couplings of various elements lay typically 10% from the measured ones, and within 25% four times in five, though small ones can be far off."}, "notes": ["The gradients are for atoms at rest. Vzz is the tensor's principal value of largest size. A coupling is the size of eQVzz/h, for the isotope's tabulated quadrupole moment Q (Stone, IAEA, INDC(NDS)-0833, 2021). A site's number counts its element's sites in the structure's order.", "The remaining notes are on the crystal's structure and ground state.", "The gap in r²SCAN is typically 20 to 30% too narrow, by our tests."], "caution": "Some of these results are doubtful; see the notes after them.", "structure": {"cell": {"a": 14.416, "b": 3.909, "c": 6.788, "beta": 117.96}, "sites": [["Mg", "2a", 0, 0, 0], ["Mg", "2a", 0.2449, 0, 0.9081], ["Zn", "2a", 0.494, 0, 0.4919], ["Zn", "2a", 0.7488, 0, 0.4172], ["S", "2a", 0.0535, 0, 0.7088], ["S", "2a", 0.3083, 0, 0.3136], ["S", "2a", 0.5636, 0, 0.2397], ["S", "2a", 0.8093, 0, 0.8012]], "relaxed_in": "r²SCAN", "starting_structure": "a calculated one from the Alexandria database"}, "values": {"sites": {"Mg1": {"Vzz_1e21_V_per_m2": -0.38, "asymmetry": 0.6, "isotope": "25Mg", "quadrupole_coupling_size_MHz": 1.84, "highest_NQR_line_MHz": 0.519}, "Mg2": {"Vzz_1e21_V_per_m2": 0.11, "asymmetry": 0.37, "isotope": "25Mg", "quadrupole_coupling_size_MHz": 0.529, "highest_NQR_line_MHz": 0.155}, "Zn1": {"Vzz_1e21_V_per_m2": 0.96, "asymmetry": 0.18, "Vzz_axis": "at 56° to its shortest bond (to S)", "isotope": "67Zn", "quadrupole_coupling_size_MHz": 2.84, "highest_NQR_line_MHz": 0.845}, "Zn2": {"Vzz_1e21_V_per_m2": -0.52, "asymmetry": 0.26, "Vzz_axis": "towards a neighbouring S", "isotope": "67Zn", "quadrupole_coupling_size_MHz": 1.54, "highest_NQR_line_MHz": 0.457}, "S1": {"Vzz_1e21_V_per_m2": -4.56, "asymmetry": 0.85, "isotope": "33S", "quadrupole_coupling_size_MHz": 7.65, "highest_NQR_line_MHz": 4.26}, "S2": {"Vzz_1e21_V_per_m2": -4.03, "asymmetry": 0.06, "isotope": "33S", "quadrupole_coupling_size_MHz": 6.76, "highest_NQR_line_MHz": 3.38}, "S3": {"Vzz_1e21_V_per_m2": 4.6, "asymmetry": 0.87, "isotope": "33S", "quadrupole_coupling_size_MHz": 7.72, "highest_NQR_line_MHz": 4.32}, "S4": {"Vzz_1e21_V_per_m2": 4.0, "asymmetry": 0.12, "isotope": "33S", "quadrupole_coupling_size_MHz": 6.72, "highest_NQR_line_MHz": 3.37}}}, "ground_state": {"method": "r²SCAN", "program": "dft", "energy_above_hull_meV_per_atom": 28, "magnetic_order": "none"}, "notes_on_the_results": {"notes": ["Where the asymmetry is near 1, Vzz's sign and axis say little."]}, "run_times": {"this_property": ["r²SCAN single point with electric field gradients (8 atoms, 240 k-points): 17 s on 4 vCPUs (AMD EPYC)."]}}